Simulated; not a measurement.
{"formula": "K3Cr2VSe6", "space_group": "C2/m", "property": "relaxed structure and formation energy", "method": {"name": "r²SCAN", "program": "dft", "known_error": "On compounds other than oxides and halides in our tests, it missed measured formation enthalpies by 0.06 eV per atom and volumes by 1.6% on average. Its competing phases and elements may have used any of our builds. Put on one zero, their energies agreed within 0.13 meV per atom in nine of ten, but about one magnetic run in fifty ended in another state."}, "notes": ["A learned potential took the relaxation's first steps, and DFT finished it. No distortion of lower symmetry was looked for, except any that an order of spins or orbitals brings, so the crystal may be unstable against one.", "The hull is built from a list of measured and predicted phases of these elements, in the same method. Most of those were relaxed by a learned potential and then loosely by DFT, which in a few left the potential's cell as it was.", "In our tests the cohesive energies of 22 transition metals missed by 0.4 eV per atom on average, and a compound carries its elements' errors in proportion.", "A label such as K1 counts that element's sites, in the structure's order.", "The formation energy is relative to bcc K, antiferromagnetic bcc Cr, bcc V and trigonal Se.", "Our list of phases has no other structure of this formula, so none was compared.", "r²SCAN can choose the wrong magnetic order, or give one to a crystal that really has none."], "caution": "Some of these results are doubtful; see the notes after them.", "values": {"formation_energy_eV_per_atom": -1.138, "energy_above_hull_meV_per_atom": 13, "cohesive_energy_eV_per_atom": 3.59, "band_gap_eV": 0.45, "gap_is_direct": true, "least_direct_gap_eV": 0.45, "density_g_per_cm3": 4.36, "volume_Å3_per_atom": 23.67, "magnetic_order": "ferromagnetic", "kind_of_order_is_decided_in_this_method": true, "net_moment_μB_per_formula_unit": 8.0, "dimensions_of_bonding": 3, "is_polar": false, "nearest_neighbours_Å": {"Cr–Se": 2.59, "V–Se": 2.61, "K–Se": 3.23}, "neighbours": {"K1": "6 Se (2 at 3.23 and 4 at 3.24 Å)", "K2": "6 Se (2 at 3.23 and 4 at 3.24 Å)", "Cr": "6 Se at 2.59 Å [CrSe₆ octahedron, angles 84 to 96°]", "V": "6 Se at 2.61 Å [VSe₆ octahedron, angles 84 to 96°]", "Se1": "2 Cr at 2.59 Å, 1 V at 2.61 Å and 3 K (1 at 3.23 and 2 at 3.24 Å)", "Se2": "2 Cr at 2.59 Å, 1 V at 2.61 Å and 3 K (1 at 3.23 and 2 at 3.24 Å)"}, "shortest_distances_of_other_pairs_Å": {"Cr–Cr": 3.83, "K–K": 3.83, "Cr–V": 3.84}, "lowest_mixture_of_other_formulas": [{"formula": "KCrSe2", "space_group": "R-3m", "share_of_atoms": 0.667, "formation_energy_eV_per_atom": -1.127, "structure_is_by_analogy": true}, {"formula": "K3VSe4", "space_group": "Pnma", "share_of_atoms": 0.222, "formation_energy_eV_per_atom": -1.268, "structure_is_from": "Alexandria"}, {"formula": "VSe", "space_group": "P6_3/mmc", "share_of_atoms": 0.111, "formation_energy_eV_per_atom": -1.059, "structure_is_from": "the Materials Project"}], "energy_above_that_mixture_meV_per_atom": 13}, "structure": {"cell": {"a": 6.63, "b": 11.55, "c": 7.746, "beta": 106.74}, "sites": [["K", "2a", 0, 0, 0], ["K", "4g", 0, 0.3343, 0], ["Cr", "4h", 0, 0.1672, 0.5], ["V", "2d", 0, 0.5, 0.5], ["Se", "4i", 0.225, 0, 0.6819], ["Se", "8j", 0.2285, 0.332, 0.6829]], "relaxed_in": "r²SCAN", "before_relaxation": {"source": "a calculated one from the Alexandria database", "space_group": "C2/m", "cell": {"a": 6.695, "b": 11.604, "c": 7.753, "beta": 106.77}, "sites": [["K", "2a", 0, 0, 0], ["K", "4g", 0, 0.3339, 0], ["Cr", "4h", 0, 0.1667, 0.5], ["V", "2d", 0, 0.5, 0.5], ["Se", "4i", 0.225, 0, 0.6796], ["Se", "8j", 0.2274, 0.3325, 0.6798]]}}, "notes_on_the_results": {"notes": ["Through its 6 Se, Cr shares edges with 3 Cr and 3 V. Through its 6 Se, V shares edges with 6 Cr. That count leaves out K.", "The band gap is direct, at the zone-boundary point k = (0, 1, 0). Both edges of the gap belong to the majority spin. Here k is in the reciprocal axes of the conventional cell.", "Without a U, the gap in r²SCAN of a compound with moments on an open d shell can be several times too narrow."]}, "run_times": {"relaxation_and_ground_state": ["The learned potential PET-OMat, first guess at the structure, which DFT may not use (12 atoms): 12 s on 4 vCPUs (AMD EPYC).", "r²SCAN single point, 6 runs (12 atoms, spin-polarised): from 22 s (32 k-points) to 60 s (80 k-points, light settings) on 4 vCPUs (Intel Xeon), summing to 4.6 min.", "r²SCAN single point, 15 runs (spin-polarised): from 14 s (12 atoms, 96 k-points, light settings) to 52 s (24 atoms, 80 k-points) on 16 vCPUs (Intel Xeon), summing to 7.6 min.", "r²SCAN relaxation, 4 runs (spin-polarised): from 9 s (12 atoms, 63 k-points, 5 steps) to 1.7 min (12 atoms, 160 k-points, 4 steps) on 16 vCPUs, summing to 2.8 min.", "r²SCAN single point with band energies, 2 runs (12 atoms, 160 k-points, spin-polarised): 21 s (bands at 5 k-points) and 68 s (bands at 150 k-points) on 16 vCPUs.", "Together these used 3.5 vCPU-hours."]}}